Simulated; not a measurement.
{"formula": "AcSc(BO3)2", "space_group": "R-3", "property": "elastic stiffness", "method": {"name": "r²SCAN, from the stresses under strains of about 1% with the atoms relaxed, at 0 K", "program": "dft", "known_error": "In our tests of r²SCAN on semiconductors and insulators without moments, the bulk modulus was typically 6% from the measured one (167 crystals), and the shear modulus 4%, mostly too high (57)."}, "notes": ["The constants are the independent ones, in Voigt's notation, with x along a and y in the plane of a and b.", "The first three moduli are a polycrystal's, as Hill's means of Reuss's and Voigt's bounds, and they give the sound speeds and the Debye temperature. The hydrostatic bulk modulus is a single crystal's, in the limit of zero pressure. The minimum conductivity is Cahill's estimate of what vibrations alone would carry in the same solid fully disordered, at high temperature, and isn't the crystal's.", "An elastically stable crystal can still have unstable vibrations.", "The values leave out spin–orbit coupling.", "The remaining notes are on the crystal's structure and ground state.", "The gap in r²SCAN is typically 20 to 30% too narrow, by our tests."], "caution": "Some of these results are doubtful; see the notes after them.", "structure": {"cell": {"a": 5.047, "c": 16.703}, "sites": [["Sc", "3a", 0, 0, 0], ["Ac", "3b", 0, 0, 0.5], ["B", "6c", 0, 0, 0.2598], ["O", "18f", 0.036, 0.4295, 0.4093]], "relaxed_in": "r²SCAN", "starting_structure": "a calculated one from the Alexandria database"}, "values": {"bulk_modulus_GPa": 135, "shear_modulus_GPa": 48.5, "young_modulus_GPa": 130, "poisson_ratio": 0.34, "elastically_stable": true, "elastic_constants_GPa": {"C11": 272, "C12": 113, "C13": 97.5, "C33": 138, "C44": 41.7, "C14": 21.5, "C15": -21.3}, "density_g_per_cm3": 5.27, "hydrostatic_bulk_modulus_GPa": 126, "bulk_modulus_bounds_GPa": [126, 144], "shear_modulus_bounds_GPa": [39.6, 57.4], "universal_anisotropy_index": 2.4, "bulk_over_shear_modulus": 2.79, "young_moduli_along_x_y_z_GPa": [157, 157, 88.7], "linear_compressibilities_along_x_y_z_per_TPa": [1.19, 1.19, 5.56], "longitudinal_sound_speed_km_per_s": 6.16, "transverse_sound_speed_km_per_s": 3.03, "mean_sound_speed_km_per_s": 3.41, "debye_temperature_K": 440, "minimum_lattice_thermal_conductivity_W_per_m_K": 1.3}, "ground_state": {"method": "r²SCAN", "program": "dft", "energy_above_hull_meV_per_atom": 9, "magnetic_order": "none"}, "notes_on_the_results": {"notes": ["The crystal is so anisotropic that its polycrystal's shear modulus, and what follows from that, is only a rough guide."]}, "run_times": {"this_property": ["r²SCAN relaxation in a fixed cell for the elastic constants, 5 runs (10 atoms, 196 k-points): from 10 s (1 step) to 71 s (6 steps) on 16 vCPUs (Intel Xeon), summing to 3.5 min."]}}